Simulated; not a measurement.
{"formula": "C16H14MnN8", "space_group": "P2_1/c", "property": "altermagnetism and spin splitting", "method": {"name": "r²SCAN+rVV10", "program": "dft", "known_error": "Its classing of a given order agreed with a second analysis for all 137 antiferromagnets in our tests, so it is as sure as the calculated order and structure."}, "notes": ["The remaining notes are on the crystal's structure and ground state.", "Without a U, the gap in r²SCAN+rVV10 of a compound with moments on an open d shell can be several times too narrow.", "r²SCAN+rVV10 can choose the wrong magnetic order, or give one to a crystal that really has none."], "caution": "The crystal's structure or ground state is in some doubt; see the notes after the results.", "values": {"is_altermagnet": false, "largest_spin_moment_within_a_sphere_μB": 4.18, "best_other_order_less_best_altermagnet_meV_per_magnetic_atom": -1.9}, "structure": {"cell": {"a": 8.342, "b": 13.992, "c": 7.32, "beta": 103.71}, "sites": [["Mn", "2a", 0, 0, 0], ["C", "4e", 0.0877, 0.2185, -0.019], ["C", "4e", 0.1674, 0.5755, 0.9361], ["C", "4e", 0.2075, 0.595, 0.2521], ["C", "4e", 0.1743, 0.1968, 0.521], ["C", "4e", 0.3128, 0.1307, 0.1303], ["C", "4e", 0.3382, 0.1986, 0.6235], ["C", "4e", 0.4074, 0.2123, 0.1775], ["C", "4e", 0.435, 0.1086, 0.6739], ["N", "4e", 0.1166, 0.5406, 0.7887], ["N", "4e", 0.1949, 0.5785, 0.405], ["N", "4e", 0.1547, 0.1329, 0.0352], ["N", "4e", 0.2313, 0.6197, 0.0907], ["H", "4e", -0.0406, 0.218, 0.9043], ["H", "4e", 0.1153, 0.1296, 0.4715], ["H", "4e", 0.3637, 0.0602, 0.1705], ["H", "4e", 0.3789, 0.0642, 0.7651], ["H", "4e", 0.5654, 0.5668, 0.9525], ["H", "4e", 0.4377, 0.623, 0.7522], ["H", "4e", 0.4665, 0.7065, 0.2411]], "relaxed_in": "r²SCAN+rVV10", "starting_structure": "a measured one from the Crystallography Open Database"}, "ground_state": {"method": "r²SCAN+rVV10", "program": "dft", "energy_above_hull_meV_per_atom": 220, "magnetic_order": "antiferromagnetic"}, "notes_on_the_results": {"notes": ["In the calculated order, spins are opposed in all of the Mn–Mn pairs at 7.32 Å and in half at 7.90 Å. The real crystal's pattern can be another.", "It isn't an altermagnet, since a translation takes one spin's atoms to the other's, which makes the two spins' bands the same at every k-point. Of the orders that were searched, the best altermagnet lies 1.9 meV per Mn higher.", "The remaining notes are on the crystal's structure and ground state.", "The crystal's relaxation moved far from the starting structure.", "Its volume ends 8% smaller and its cell's a ends 12% shorter than in the measured structure from which it began. The calculation leaves out thermal and zero-point expansion.", "The spins lie 7.3 Å or more apart and hardly couple, so they would be paramagnetic at all but the lowest temperatures."]}}